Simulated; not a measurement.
{"formula": "WCo8", "space_group": "I4/mmm", "property": "plasma frequency and Fermi velocity", "method": {"name": "r²SCAN", "program": "The DFT code and BoltzTraP2 26.3.1", "known_error": "In our tests on 28 metals, its plasma frequencies missed the measured ones by 13% in the median and were mostly too high, most of all in the magnets Fe and FeSn, at 1.7 and 2.6 times the measured."}, "notes": ["BoltzTraP2 interpolated the bands from 457 irreducible k-points. The sums over the Fermi surface are at 300 K, without spin–orbit coupling. The plasma frequency is Drude's, unscreened. All electrons are taken to have one mean free path λ, which isn't calculated. Correlations that make electrons heavier are left out.", "These are the figures of the magnetic order that is given, and can change much with that order.", "The remaining notes are on the crystal's structure and ground state.", "r²SCAN puts the magnetic metals Cr, Fe and Co too low in energy beside many of their compounds, so one that has been made can seem unstable, most of all where that element is among its competing phases.", "r²SCAN can give a metal moments that are too large, or that the real one lacks, and can choose the wrong order."], "values": {"plasma_frequency_eV": 4.14, "rms_fermi_velocity_1e5_m_per_s": 2.74, "resistivity_times_mean_free_path_1e-16_ohm_m2": 8.77, "lowest_plasma_frequency_eV": 3.59, "highest_plasma_frequency_eV": 5.05, "resistivity_times_mean_free_path_along_best_axis_1e-16_ohm_m2": 6.02, "resistivity_times_mean_free_path_along_worst_axis_1e-16_ohm_m2": 11.4, "spin_polarisation_of_current_percent": -15}, "structure": {"cell": {"a": 7.55, "c": 3.564}, "sites": [["W", "2a", 0, 0, 0], ["Co", "8h", 0.3292, 0.3292, 0], ["Co", "8i", 0.3384, 0, 0]], "relaxed_in": "r²SCAN", "starting_structure": "a calculated one from the Alexandria database"}, "ground_state": {"method": "r²SCAN", "program": "dft", "energy_above_hull_meV_per_atom": 148, "magnetic_order": "ferromagnetic"}, "notes_on_the_results": {"notes": ["The plasma frequency is 3.59 eV in the ab plane and 5.05 along c, with a root mean square of 4.14.", "The resistivity times λ is 11.4 × 10⁻¹⁶ Ω m² in the ab plane and 6.02 along c, with a harmonic mean of 8.77.", "The mean plasma frequency is 2.69 eV for the majority spin and 3.14 eV for the minority spin, which add in squares. In these sums the two spins have 0.33 and 0.65 states per eV and atom, with root-mean-square velocities of 3.08 and 2.56 × 10⁵ m/s. With one relaxation time, the current's spin polarisation is 15%, in favour of the minority spin."]}, "run_times": {"this_property": ["r²SCAN single point with band energies, 6 runs (9 atoms, 1,029 k-points, spin-polarised): from 16 s (bands at 320 k-points) to 50 s (bands at 229 k-points) on 16 vCPUs, summing to 3.3 min.", "BoltzTraP2, band interpolation and Boltzmann transport, 3 runs (9 atoms): from 8 s (19 bands, 78 irreducible k-points) to 11 s (20 bands, 457 irreducible k-points) on 4 vCPUs (AMD EPYC), summing to 28 s.", "Together these used 55 vCPU-minutes."]}}